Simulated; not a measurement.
{"formula": "BaSr4Au2O8", "space_group": "I4/mmm", "property": "point defect", "of": {"defect": "La on Sr's site"}, "method": {"name": "r²SCAN supercell at one k-point, searched from several starting structures in PBEsol, corrected for its size, and set against HSE06's band edges", "program": "VASP 6.6.1, with our DFT code for the band edges and the permittivity, and pydefect 0.10.1 for the correction"}, "notes": ["Charges from +1 to −1 were calculated, in a supercell of 60 atoms whose images lie 10.7 Å apart. There, at one mean-value k-point, away from Γ, VASP relaxed twelve defect structures with PBEsol, and then, with r²SCAN, the best at each charge that the defect held. A relaxation stops, often at its first step in the second functional, once it is predicted to gain under 4 meV more in the first or 8 meV in the second, and that gain is counted. One that runs out of steps may have up to 50 meV left. The size correction (after Kumagai and Oba) uses a static permittivity of 12.4 to 13.4 by axis.", "The remaining notes are on the crystal's structure and ground state.", "In our tests on compounds of Rh, Ir, Pd, Pt or Au with oxygen or a halogen, the gap in r²SCAN was typically 30 to 50% narrower than HSE06's, which may itself be too wide."], "caution": "Some of these results are doubtful; see the notes after them.", "values": {"host_band_gap_eV": 3.02, "stable_charges": [1, 0], "further_charges_may_be_stable": true, "transition_levels": [{"charges": "+1/0", "above_valence_band_eV": null, "below_conduction_band_eV": null}], "formation_energy_with_fermi_level_at_valence_band_top_eV": {"+1": -1.11, "0": null, "-1": 4.5}, "formation_energy_with_fermi_level_in_mid_gap_eV": 0.4, "growth_for_these_energies": {"favours_the_defect": "most", "chemical_potentials_from_elements_at_0_K_eV": {"La": -7.56, "Sr": -4.85}, "in_equilibrium_with": ["elemental Au", "O₂ gas at 1000 K and 1 bar", "solid La₂O₃ from the Materials Project", "solid Ba₂AuO₃ (structure by analogy)"]}, "unpaired_electrons": {"+1": 0, "0": 1}}, "structure": {"cell": {"a": 8.434, "c": 6.584}, "sites": [["Ba", "2a", 0, 0, 0], ["Sr", "8h", 0.2784, 0.2784, 0], ["Au", "4d", 0, 0.5, 0.25], ["O", "16n", 0, 0.2603, 0.2432]], "relaxed_in": "r²SCAN", "starting_structure": "a calculated one, made by putting other elements into a structure from the Materials Project or the Crystallography Open Database and relaxing it with the learned potential PET-OMat"}, "ground_state": {"method": "r²SCAN", "program": "our DFT code", "energy_above_hull_meV_per_atom": 0, "magnetic_order": "none"}, "notes_on_the_results": {"notes": ["Aligned by the mean electrostatic potential, HSE06's valence-band top lies 0.87 eV below r²SCAN's, and its conduction-band bottom 0.40 eV above r²SCAN's, whose gap is 1.74 eV with the supercell's settings. These values leave out spin–orbit coupling, which narrows the ground state's gap by 0.04 eV. Unless it is said below, a deep level stays put while those edges move, so its depth changes by that edge's shift.", "It isn't known whether the defect can turn negative.", "At a charge of +1, it has 8 O at 2.44 to 2.77 Å, where Sr had 8 O at 2.54 to 2.85 Å. At a charge of 0 the defect has the localised electron. 42% of its orbital is on one Au, with 49% in all on four O nearby. The Au's 4 bonds to O, of 2.03 Å, lengthen by between 0.10 and 0.17 Å.", "At a charge of −1 it or the atoms near it can rearrange, but the best such structure that was found misses being stable by 0.22 eV where it comes nearest: it has 7 O at 2.15 to 2.90 Å, where Sr had 8 O at 2.54 to 2.85 Å (of which 1 O is now 3.13 Å away), and one O atom has moved 0.8 Å off its site.", "The following capture's numbers are only for information, and aren't settled, since the energy of one of its two charges isn't. At a charge of 0 the defect can capture a hole from the valence-band top, which frees 2.38 eV. The atoms then move, by 1.9 amu^½ Å in mass-weighted distance, and give 1.07 eV to phonons, so the emission peaks at 1.30 eV. Of that relaxation, 0.30 eV is the correction for the cell's size, mostly for the ions' polarisation beyond it. The motion and its forces are only those within the cell. By the forces that set off that motion, the phonons' mean energy is 55 meV, and so the Huang–Rhys factor is 20. That makes the band 0.57 eV wide at half its height in the cold, and 0.64 eV at 300 K. The two states' parabolas cross 0.39 eV up, which is the classical barrier to capture without light. Any error in HSE06's gap passes into these energies.", "Where La has a partly filled d or f shell, its levels are less sure, since r²SCAN misplaces such a shell. At a charge of −1 the extra electrons spread widely from each of the search's usual starting structures that settled in PBEsol, whose conduction band lies too low. So four distorted starting structures were relaxed again at a k-point where that band lies 0.30 eV higher. The lowest structure that kept those electrons localised was relaxed in r²SCAN at the usual k-point, and kept them there too.", "At a charge of 0 the electron is loosely trapped. In our tests such ones came out up to 1.1 eV deeper than in HSE06, so that charge's energy and levels aren't settled.", "These numbers aren't settled, and are only for information. With the Fermi level at the valence-band top, the formation energy came out at 1.26 eV at a charge of 0. A localised carrier's energy is from an orbital of the distorted cell without it, and moves with its band edge from r²SCAN to HSE06. Counted from the valence-band top, the runs put the level (+1/0) at 2.38 eV.", "O₂ is taken as no richer than at 1000 K and 1 bar, and all else is at 0 K. With the Fermi level less than 1.11 eV above the valence-band top its energy is below zero, so it would form until it had pushed the Fermi level back.", "Only the nearest neighbours are listed, so longer bonds may be left out. HSE06 often makes so wide a gap too narrow, by a few tenths of an eV or, in the widest, by over 2 eV, so levels may lie further from one edge or both than is given, and one just inside the true gap may be missed. The edges' error also passes into the formation energies of charged states, and of those with a shallow or localised carrier."], "on_the_method": {"known_error": "Twenty donors' levels were 0.15 eV from measured ones on average, but the seven deeper than 0.1 eV were 0.4 off and the worst 1.4; formation energies were 0.5 eV off for Schottky and Frenkel pairs, nearly all in halides, and a like calculation of neutral oxygen vacancies was 0.8 eV off."}}, "run_times": {"this_property": ["Our DFT code, r²SCAN single point (15 atoms, 45 k-points): 9 s on 4 vCPUs (Intel Xeon).", "Our DFT code, HSE06 single point with band energies (15 atoms, 45 k-points, bands at 1 k-point): 44 s on 16 vCPUs (AMD EPYC).", "Our DFT code, r²SCAN single point with band energies (15 atoms, 5×5×5 k-mesh, bands at 4 k-points): 12 s on 4 vCPUs (Intel Xeon).", "Our DFT code, r²SCAN DFPT Γ-point phonons, permittivity and Born charges with their ground state (15 atoms, 4×4×4 k-mesh, further k-points of its own for the field's response): 43 s on 16 vCPUs (AMD EPYC).", "pydefect, finite-size charge corrections, 16 runs: 2 to 3 s each on 4 vCPUs (AMD EPYC), summing to 39 s.", "Its runs, timed or not, include those on the perfect crystal, and any on an element, but not those behind its hull of competing phases."]}}